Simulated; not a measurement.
{"molecule": "ZrCl4(CO)", "what": "How carbonyltetrachlorozirconium ionises, takes up an electron and breaks into ions, in the gas", "formula": "CCl4OZr", "ligands": {"CO": "carbonyl"}, "about": "Each species is calculated as one molecule in vacuum, in its lowest form found. Molecules are chosen to fill series, and some have never been made.", "series": ["The ions of MCl4(CO), in the gas", "The ions of Zr(CO)X4, in the gas", "The ions of ZrCl4L (L neutral), in the gas", "Ions by the loss of Cl from MCl4(CO), in the gas", "Ions by the loss of X from Zr(CO)X4, in the gas", "Ions by the loss of Cl from ZrCl4L (L neutral), in the gas", "Ions by the loss of CO from MCl4(CO), in the gas", "Ions by the loss of CO from Zr(CO)X4, in the gas", "Ions by the loss of L from ZrCl4L (L neutral), in the gas"], "method": {"program": "PySCF 2.15.1, with density fitting. Our own code converges most of its orbitals, by direct minimisation, moves the atoms, and does some of its sums in a faster order.", "structures": "Relaxed in ωB97X-D3(BJ) and def2-TZVP (def2-SVP on C and H past 12 atoms), with core potentials beyond Kr, and with diffuse s and p functions for an anion. Differences of its forces gave the harmonic vibrations. Hirshfeld's charges and spins rest on spherical, spin-restricted Hartree–Fock atoms in their ground configurations, with fractional fillings.", "search": "A neutral's shapes, conformers and spins were searched with the learned potential OrbMol-v2, and then with DFT. Each ion was relaxed in its likely spins, first in def2-SVP, from the neutral's structure, from forms that the potential proposed and, with up to 8 atoms, from stretched and bent ones. It's the lowest form that any start reached, even if its bonds changed. Other isomers weren't searched for, and may lie lower.", "energies": "Differences of single points on those structures, with all electrons and scalar relativity (X2C), in x2c-TZVPPall with diffuse s, p and d functions (on H, x2c-TZVPall with a diffuse s). Each electronic state is the lowest found in ωB97X-D3(BJ), and the other methods start from it. Open shells are unrestricted, and so is a singlet where that was found to lower it. The main method is ωB97M-V, whose VV10 term is added after convergence, and B2GP-PLYP is a double hybrid. Each species has the spin that is lowest in ωB97M-V, unless all three other functionals put another lower. PBE0, and r²SCAN more so, tend to spread a hole or an extra electron too widely, which makes such ions too stable. An anion counts only if it holds its electron, in ωB97M-V and at its own structure, since the energy of one that doesn't depends on the basis.", "CCSD(T)": "On BHandHLYP's determinant of the same state, in x2c-QZVPPall with diffuse s to f functions (on H, x2c-TZVPPall with diffuse s and p). The empty orbitals are cut to the natural ones with fillings over about 10⁻⁴, and MP2 adds the rest. The valence is correlated, with the outer core of groups 1 to 12 and the filled d shell of groups 13 and 14. It isn't extrapolated to a complete basis.", "shared_terms": "Every method's value includes the same spin–orbit shift, from two-component X2C with Boettger's screening, in a split-valence basis, with 30% exact and 70% non-collinear Slater exchange, whose spin part is scaled where a transition metal's spin would otherwise change. In tests that scaling itself lowered a state by up to 0.14 eV (2% of an ionisation energy), and which states had it isn't recorded. The shift can also miss much of a degenerate level's lowering, which matters most in small radicals of heavy metals. Adiabatic values and thresholds are for 0 K, with the same unscaled zero-point energies. Vertical ones have none. An affinity is positive where the anion lies below the neutral.", "neutrals_whose_search_was_refined_in_PBE0-D3(BJ)_in_dft": ["ZrCl4(CO)", "ZrCl4", "CO"]}, "checks_against_measurements": ["On 24 measured vertical ionisation energies of transition metals' compounds (d⁰ and d¹⁰ halides and oxides, metallocenes and two carbonyls), ωB97M-V is off by a mean of 0.22 eV (2.3%), which passes the limit of 5% that was set beforehand, as do its trends. It had no case like this one, so this counts as unchecked.", "On 23 measured adiabatic ionisation energies of transition metals' compounds (small oxides, carbonyls, Cp compounds and three monofluorides), ωB97M-V is off by a mean of 0.22 eV (2.9%), which passes the limit of 5% that was set beforehand, as do its trends. It had no case like this one, so this counts as unchecked.", "On 36 measured adiabatic electron affinities of transition metals' compounds (mostly oxides and carbonyls, with only two halides), ωB97M-V is off by a mean of 0.20 eV (9.8%), which passes the limit of 12% that was set beforehand, as do its trends. It had no case like this one, so this counts as unchecked.", "On 14 measured vertical detachment energies (two thirds of them of metal halides' closed-shell anions), ωB97M-V is off by a mean of 0.13 eV (2.7%), but that is too few to judge. It gave no value for 1 more. Its mean signed error is -2.0%, and its largest is 0.22 eV. Its differences between related molecules are 17% off, and 5 of the 5 that are clearly not zero have the right sign. The other methods' mean errors are PBE0-D3(BJ) 11.1% on 14, r²SCAN-D4 15.0% on 14, B2GP-PLYP-D3(BJ) 5.4% on 14, CCSD(T) 1.2% on 14.", "On 16 measured thresholds of dissociative ionisation (of halomethanes, three hydrides and three carbonyls), ωB97M-V is off by a mean of 0.25 eV (2.1%), which passes the limit of 3% that was set beforehand, as do its trends. It had no case like this one, so this counts as unchecked.", "Vertical affinities and the other thresholds have no check of their own."], "check_of_the_search": "120 of these molecules, of up to 25 atoms, were drawn at random and calculated again from other starts, with twice the search. Of 63 main-group ones, 59 kept their ionisation energies and adiabatic affinity within 0.05 eV (about 0.5% of an ionisation energy), and in 1 a value changed by over 0.2 eV or only one search found the ion. Of 57 with a transition metal, 54 kept their ionisation energies and adiabatic affinity within 0.05 eV (about 0.5% of an ionisation energy), and in none a value changed by over 0.2 eV or only one search found the ion.", "check_in_a_second_code": "Psi4 1.11 repeated ωB97M-V's single points for 56 small molecules drawn at random, from its own first guess and with no search for the electronic state. Of 99 adiabatic ionisation energies and affinities, 88 agree within 0.02 eV (about 0.2% of an ionisation energy, or 1% of an affinity), and 9 differ by over 0.1 eV. In 8 of those Psi4's total energies are the higher, as they would be if it stopped in a higher state. The median difference is 0.3 meV. ", "ionisation": {"vertical_ionisation_energy": {"eV": {"ωB97M-V": 11.59, "PBE0-D3(BJ)": 11.15, "r²SCAN-D4": 10.85, "B2GP-PLYP-D3(BJ)": 11.54, "CCSD(T)": 11.62}, "agreement": "They agree on its sign, and span 0.77 eV (7% of ωB97M-V's).", "of_which_eV": {"spin–orbit": -0.02}}, "adiabatic_ionisation_energy": {"eV": {"ωB97M-V": 10.59, "PBE0-D3(BJ)": 10.39, "r²SCAN-D4": 10.35, "B2GP-PLYP-D3(BJ)": 10.54, "CCSD(T)": 10.65}, "agreement": "They agree on its sign, and span 0.30 eV (3% of ωB97M-V's).", "of_which_eV": {"zero-point": 0.01, "spin–orbit": 0.0}}, "the_ion's_relaxation_from_the_neutral's_structure_in_ωB97M-V_eV": -1.04, "the_orbital_that_is_emptied_in_ωB97M-V": {"percent_on": {"Cl 3p": 98}, "rms_radius_Å": 2.2, "without_that_electron_it_is_a": "doublet"}}, "attachment": {"vertical_electron_affinity": {"eV": {"ωB97M-V": 1.3, "PBE0-D3(BJ)": 1.35, "r²SCAN-D4": 1.31, "B2GP-PLYP-D3(BJ)": 1.11, "CCSD(T)": 1.14}, "agreement": "They agree on its sign, and span 0.24 eV (18% of ωB97M-V's).", "of_which_eV": {"spin–orbit": 0.0}}, "adiabatic_electron_affinity": {"eV": {"ωB97M-V": 2.02, "PBE0-D3(BJ)": 2.15, "r²SCAN-D4": 2.2, "B2GP-PLYP-D3(BJ)": 1.96, "CCSD(T)": 1.91}, "agreement": "They agree on its sign, and span 0.29 eV (14% of ωB97M-V's).", "of_which_eV": {"zero-point": 0.02, "spin–orbit": 0.0}}, "anion's_vertical_detachment_energy": {"eV": {"ωB97M-V": 2.8, "PBE0-D3(BJ)": 2.87, "r²SCAN-D4": 2.81, "B2GP-PLYP-D3(BJ)": 2.66, "CCSD(T)": 2.63}, "agreement": "They agree on its sign, and span 0.24 eV (9% of ωB97M-V's).", "of_which_eV": {"spin–orbit": 0.0}}, "the_ion's_relaxation_from_the_neutral's_structure_in_ωB97M-V_eV": -0.71, "the_extra_electron's_orbital_in_the_relaxed_anion_in_ωB97M-V": {"percent_on": {"Zr 4d": 43, "C 2p": 22, "Cl 3p": 14, "O 2p": 13, "beyond the free atoms' filled and partly filled shells": 8}, "rms_radius_Å": 1.9, "without_that_electron_it_is_a": "singlet"}}, "breaking": {"a_threshold_is": "The least energy that an electron has to bring, for two parts at rest in their lowest forms. An ion can appear later than that, since no barrier or rate of breaking is calculated, and attachment happens only at the molecule's resonances, which aren't calculated either. A negative threshold means that the step gives out energy. To break a bond into neutrals or an ion pair, an electron usually has to excite the molecule first, which can take several eV more than the energy given. Only the breaks that are listed were calculated, and another, such as one within a ligand or the loss of H2 or HX, may need less.", "breaks": [{"parts": [{"species": "ZrCl3(CO)", "name": "carbonyltrichlorozirconium", "spins": {"ZrCl3(CO)": "doublet", "ZrCl3(CO)⁺": "singlet", "ZrCl3(CO)⁻": "triplet"}, "in_ωB97M-V_eV": {"adiabatic ionisation energy": 7.24, "adiabatic electron affinity": 2.4}}, {"species": "Cl", "name": "chlorine atom", "spins": {"Cl": "doublet", "Cl⁺": "triplet", "Cl⁻": "singlet"}, "in_ωB97M-V_eV": {"adiabatic ionisation energy": 12.99, "adiabatic electron affinity": 3.59}}], "thresholds": [{"bond dissociation energy at 0 K": "ZrCl4(CO) → ZrCl3(CO) + Cl", "eV": {"ωB97M-V": 4.52, "PBE0-D3(BJ)": 4.32, "r²SCAN-D4": 4.34, "B2GP-PLYP-D3(BJ)": 4.56, "CCSD(T)": 4.61}, "agreement": "They agree on its sign, and span 0.29 eV (6% of ωB97M-V's).", "of_which_eV": {"zero-point": -0.05, "spin–orbit": -0.04}}, {"dissociative ionisation": "e⁻ + ZrCl4(CO) → ZrCl3(CO)⁺ + Cl + 2 e⁻", "eV": {"ωB97M-V": 11.76, "PBE0-D3(BJ)": 11.7, "r²SCAN-D4": 11.75, "B2GP-PLYP-D3(BJ)": 11.72, "CCSD(T)": 11.73}, "agreement": "They agree on its sign, and span 0.06 eV (1% of ωB97M-V's).", "of_which_eV": {"zero-point": -0.03, "spin–orbit": -0.04}, "dissociation_energy_of_ZrCl4(CO)⁺_into_these_in_ωB97M-V_eV": 1.18}, {"dissociative ionisation": "e⁻ + ZrCl4(CO) → ZrCl3(CO) + Cl⁺ + 2 e⁻", "eV": {"ωB97M-V": 17.51, "PBE0-D3(BJ)": 17.29, "r²SCAN-D4": 17.36, "B2GP-PLYP-D3(BJ)": 17.45, "CCSD(T)": 17.51}, "agreement": "They agree on its sign, and span 0.22 eV (1% of ωB97M-V's).", "of_which_eV": {"zero-point": -0.05, "spin–orbit": -0.02}, "dissociation_energy_of_ZrCl4(CO)⁺_into_these_in_ωB97M-V_eV": 6.92}, {"dissociative attachment": "e⁻ + ZrCl4(CO) → ZrCl3(CO)⁻ + Cl", "eV": {"ωB97M-V": 2.12, "PBE0-D3(BJ)": 1.84, "r²SCAN-D4": 1.84, "B2GP-PLYP-D3(BJ)": 2.18, "CCSD(T)": 2.2}, "agreement": "They agree on its sign, and span 0.36 eV (17% of ωB97M-V's).", "of_which_eV": {"zero-point": -0.06, "spin–orbit": -0.04}, "dissociation_energy_of_ZrCl4(CO)⁻_into_these_in_ωB97M-V_eV": 4.15}, {"dissociative attachment": "e⁻ + ZrCl4(CO) → ZrCl3(CO) + Cl⁻", "eV": {"ωB97M-V": 0.94, "PBE0-D3(BJ)": 0.8, "r²SCAN-D4": 0.76, "B2GP-PLYP-D3(BJ)": 1.05, "CCSD(T)": 1.09}, "agreement": "They agree on its sign, and span 0.33 eV (35% of ωB97M-V's).", "of_which_eV": {"zero-point": -0.05, "spin–orbit": 0.0}, "dissociation_energy_of_ZrCl4(CO)⁻_into_these_in_ωB97M-V_eV": 2.96}, {"ion pair": "e⁻ + ZrCl4(CO) → ZrCl3(CO)⁺ + Cl⁻ + e⁻", "eV": {"ωB97M-V": 8.18, "PBE0-D3(BJ)": 8.18, "r²SCAN-D4": 8.18, "B2GP-PLYP-D3(BJ)": 8.21, "CCSD(T)": 8.2}, "agreement": "They agree on its sign, and span 0.03 eV (0% of ωB97M-V's).", "of_which_eV": {"zero-point": -0.03, "spin–orbit": 0.0}}]}, {"parts": [{"species": "ZrCl4", "name": "zirconium tetrachloride", "spins": {"ZrCl4": "singlet", "ZrCl4⁺": "doublet", "ZrCl4⁻": "doublet"}, "in_ωB97M-V_eV": {"adiabatic ionisation energy": 11.3, "adiabatic electron affinity": 1.69}}, {"species": "CO", "name": "carbon monoxide", "spins": {"CO": "singlet", "CO⁺": "doublet"}, "in_ωB97M-V_eV": {"adiabatic ionisation energy": 14.21}, "notes": ["No form of CO⁻ was found that holds its electron and lies less than 1 eV above CO, in ωB97X-D3(BJ) and without zero-point energy."]}], "thresholds": [{"bond dissociation energy at 0 K": "ZrCl4(CO) → ZrCl4 + CO", "eV": {"ωB97M-V": 0.23, "PBE0-D3(BJ)": 0.27, "r²SCAN-D4": 0.27, "B2GP-PLYP-D3(BJ)": 0.28, "CCSD(T)": 0.23}, "agreement": "They agree on its sign, and span 0.05 eV (22% of ωB97M-V's).", "of_which_eV": {"zero-point": -0.06, "spin–orbit": 0.0}}, {"dissociative ionisation": "e⁻ + ZrCl4(CO) → ZrCl4⁺ + CO + 2 e⁻", "eV": {"ωB97M-V": 11.52, "PBE0-D3(BJ)": 11.39, "r²SCAN-D4": 11.35, "B2GP-PLYP-D3(BJ)": 11.58, "CCSD(T)": 11.62}, "agreement": "They agree on its sign, and span 0.27 eV (2% of ωB97M-V's).", "of_which_eV": {"zero-point": -0.06, "spin–orbit": 0.0}, "dissociation_energy_of_ZrCl4(CO)⁺_into_these_in_ωB97M-V_eV": 0.94}, {"dissociative ionisation": "e⁻ + ZrCl4(CO) → ZrCl4 + CO⁺ + 2 e⁻", "eV": {"ωB97M-V": 14.44, "PBE0-D3(BJ)": 14.25, "r²SCAN-D4": 14.11, "B2GP-PLYP-D3(BJ)": 14.31, "CCSD(T)": 14.22}, "agreement": "They agree on its sign, and span 0.33 eV (2% of ωB97M-V's).", "of_which_eV": {"zero-point": -0.05, "spin–orbit": 0.0}, "dissociation_energy_of_ZrCl4(CO)⁺_into_these_in_ωB97M-V_eV": 3.86}, {"dissociative attachment": "e⁻ + ZrCl4(CO) → ZrCl4⁻ + CO", "eV": {"ωB97M-V": -1.46, "PBE0-D3(BJ)": -1.31, "r²SCAN-D4": -1.24, "B2GP-PLYP-D3(BJ)": -1.24, "CCSD(T)": -1.35}, "agreement": "They agree on its sign, and span 0.22 eV (15% of ωB97M-V's).", "of_which_eV": {"zero-point": -0.08, "spin–orbit": 0.0}, "dissociation_energy_of_ZrCl4(CO)⁻_into_these_in_ωB97M-V_eV": 0.56}, {"ion pair": "e⁻ + ZrCl4(CO) → ZrCl4⁻ + CO⁺ + e⁻", "eV": {"ωB97M-V": 12.75, "PBE0-D3(BJ)": 12.67, "r²SCAN-D4": 12.59, "B2GP-PLYP-D3(BJ)": 12.78, "CCSD(T)": 12.65}, "agreement": "They agree on its sign, and span 0.19 eV (1% of ωB97M-V's).", "of_which_eV": {"zero-point": -0.08, "spin–orbit": 0.0}}]}], "notes": ["In ωB97M-V the lowest dissociative ionisation here is e⁻ + ZrCl4(CO) → ZrCl4⁺ + CO + 2 e⁻, at 11.52 eV. It's the lowest in the other methods too.", "In ωB97M-V the lowest dissociative attachment here is e⁻ + ZrCl4(CO) → ZrCl4⁻ + CO, at -1.46 eV. It's the lowest in the other methods too."]}, "structures": [{"species": "ZrCl4(CO)", "spin": "singlet", "in_ωB97X-D3(BJ)": {"parts": [{"part": "Zr", "count": 1, "Hirshfeld_charge_e": 0.57}, {"part": "Cl", "count": 3, "distances_Å": {"Zr–Cl": 2.336}, "Hirshfeld_charge_e": -0.17}, {"part": "Cl", "count": 1, "distances_Å": {"Zr–Cl": 2.318}, "Hirshfeld_charge_e": -0.17}, {"part": "CO", "count": 1, "distances_Å": {"Zr–C": 2.609}, "Hirshfeld_charge_e": 0.13}], "angles_degrees": {"C–Zr–Cl": [78, 180], "Cl–Zr–Cl": [102, 116]}, "zero_point_energy_eV": 0.334, "harmonic_wavenumbers_cm⁻¹": "53 56 89 90 118 118 138 166 308 309 377 418 426 426 2299", "atoms_Å": "Zr 0.000 0.000 0.000; Cl 1.943 -0.255 -1.272; Cl -0.372 2.133 0.878; Cl 0.517 -1.209 1.909; Cl -1.889 -1.127 -0.787; C -0.576 1.372 -2.144; O -0.820 1.965 -3.061"}}, {"species": "ZrCl4(CO)⁺", "spin": "doublet", "⟨S²⟩_in_ωB97M-V": 0.76, "starts_relaxed": {"by the learned potential": 18, "by DFT": 7}, "in_ωB97X-D3(BJ)": {"parts": [{"part": "Zr", "count": 1, "Hirshfeld_charge_e": 0.68, "Hirshfeld_spin": 0.0}, {"part": "Cl", "count": 1, "distances_Å": {"Zr–Cl": 2.447}, "Hirshfeld_charge_e": 0.07, "Hirshfeld_spin": 0.49}, {"part": "Cl", "count": 2, "distances_Å": {"Zr–Cl": 2.269}, "Hirshfeld_charge_e": -0.05, "Hirshfeld_spin": 0.0}, {"part": "Cl", "count": 1, "distances_Å": {"Zr–Cl": 2.427}, "Hirshfeld_charge_e": 0.1, "Hirshfeld_spin": 0.5}, {"part": "CO", "count": 1, "distances_Å": {"Zr–C": 2.475}, "Hirshfeld_charge_e": 0.26, "Hirshfeld_spin": 0.0}], "angles_degrees": {"C–Zr–Cl": [81, 89, 146], "Cl–Zr–Cl": [64, 109, 114, 122, 123]}, "zero_point_energy_eV": 0.34, "harmonic_wavenumbers_cm⁻¹": "42 62 71 88 92 97 228 241 289 289 309 377 463 483 2359", "atoms_Å": "Zr 0.000 0.000 0.000; Cl 2.148 -0.723 -0.924; Cl -0.276 2.003 1.031; Cl 1.332 -1.440 1.430; Cl -1.948 -1.055 -0.490; C -0.128 1.156 -2.185; O -0.212 1.686 -3.160"}}, {"species": "ZrCl4(CO)⁻", "spin": "doublet", "⟨S²⟩_in_ωB97M-V": 0.75, "starts_relaxed": {"by the learned potential": 18, "by DFT": 7}, "in_ωB97X-D3(BJ)": {"parts": [{"part": "Zr", "count": 1, "Hirshfeld_charge_e": 0.39, "Hirshfeld_spin": 0.47}, {"part": "Cl", "count": 2, "distances_Å": {"Zr–Cl": 2.426}, "Hirshfeld_charge_e": -0.29, "Hirshfeld_spin": 0.02}, {"part": "Cl", "count": 1, "distances_Å": {"Zr–Cl": 2.403}, "Hirshfeld_charge_e": -0.3, "Hirshfeld_spin": 0.06}, {"part": "Cl", "count": 1, "distances_Å": {"Zr–Cl": 2.436}, "Hirshfeld_charge_e": -0.34, "Hirshfeld_spin": 0.02}, {"part": "CO", "count": 1, "distances_Å": {"Zr–C": 2.254}, "Hirshfeld_charge_e": -0.16, "Hirshfeld_spin": 0.4}], "angles_degrees": {"C–Zr–Cl": [79, 99, 157], "Cl–Zr–Cl": [94, 95, 104, 106, 143]}, "zero_point_energy_eV": 0.314, "harmonic_wavenumbers_cm⁻¹": "30 67 84 96 104 124 125 299 322 332 354 358 375 385 2012", "atoms_Å": "Zr 0.000 0.000 0.000; Cl 2.214 0.125 -0.983; Cl -0.238 1.967 1.360; Cl 0.597 -1.740 1.597; Cl -2.242 -0.849 -0.371; C -0.472 0.910 -2.007; O -0.687 1.200 -3.098"}}], "run_times": ["ωB97X-D3(BJ) relaxations of a neutral species, with its vibrations, and its single points in four functionals and with spin–orbit coupling, and its ions at that structure, its Hartree–Fock orbitals and its dipole in small fields, in PySCF, 3 runs (5 to 7 atoms): 397 to 888 s each on 8 vCPUs (AMD EPYC, Intel Xeon).", "CCSD(T) in a quadruple-zeta basis, in PySCF, 6 runs (7 atoms): 811 to 7,058 s each on 32 vCPUs (AMD EPYC, Intel Xeon).", "search over the ions' shapes, conformers and spins, with the learned potential OrbMol-v2, 3 runs (5 to 7 atoms): 18 to 28 s each on 4 vCPUs (AMD EPYC, Intel Xeon).", "ωB97X-D3(BJ) relaxations of a cation, with its vibrations, and its single points in four functionals and with spin–orbit coupling, in PySCF, 3 runs (5 to 7 atoms): 503 to 1,201 s each on 8 vCPUs (AMD EPYC, Intel Xeon).", "ωB97X-D3(BJ) relaxations of an anion, with its vibrations, and its single points in four functionals and with spin–orbit coupling, in PySCF, 3 runs (5 to 7 atoms): 540 to 1,837 s each on 8 vCPUs (AMD EPYC).", "search over shapes, conformers and spins, with the learned potential OrbMol-v2 (6 atoms): 26 s on 4 vCPUs (AMD EPYC).", "CCSD(T) in a quadruple-zeta basis, in PySCF, 12 runs (5 to 6 atoms): 195 to 3,601 s each on 16 vCPUs (AMD EPYC, Intel Xeon).", "ωB97X-D3(BJ) relaxations of a neutral species, with its vibrations, and its single points in four functionals and with spin–orbit coupling, and its ions at that structure, its Hartree–Fock orbitals and its dipole in small fields, in PySCF, 2 runs (1 to 2 atoms): 20 to 21 s each on 4 vCPUs (AMD EPYC).", "CCSD(T) in a quadruple-zeta basis, in PySCF, 5 runs (1 to 2 atoms): 6 to 11 s each on 4 vCPUs (AMD EPYC).", "ωB97X-D3(BJ) relaxations of a cation, with its vibrations, and its single points in four functionals and with spin–orbit coupling, in PySCF, 2 runs (1 to 2 atoms): 14 to 26 s each on 4 vCPUs (AMD EPYC).", "ωB97X-D3(BJ) relaxations of an anion, with its vibrations, and its single points in four functionals and with spin–orbit coupling, in PySCF (1 atoms): 13 s on 4 vCPUs (AMD EPYC).", "ωB97X-D3(BJ) relaxations of an anion, in PySCF (2 atoms): 14 s on 4 vCPUs (AMD EPYC)."]}